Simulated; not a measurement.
{"formula": "Sr2ScSbO6", "space_group": "P2_1/c", "property": "phonon spectrum", "method": {"name": "harmonic phonons by finite displacements in r²SCAN", "program": "The DFT code for the forces and phonopy 4.13 for the interpolation, with our own scripts for the force constants and sums", "known_error": "In our tests of r²SCAN on insulators without moments, the highest optical frequency at Γ, without any longitudinal shift, was typically 1.3% from the measured one (91 crystals) and the entropy at 298 K 1.2% (62), with nine in ten within about 6 and 4%, but one soft polar mode was 30% too low."}, "notes": ["The force constants are from frozen waves at 8 distinct wavevectors, on a superlattice that is at least 11 Å across.", "The LO–TO splitting is from Born charges and ε∞ found by perturbation theory with r²SCAN.", "The sums over the modes are given whether or not the crystal survives to each temperature, and leave out anharmonicity and thermal expansion.", "An instability between the calculated wavevectors could be missed, as could a weak one to a uniform strain.", "The Debye temperature is that of a Debye spectrum with the same mean frequency, and can lie far from the usual one, which rests on the sound waves.", "The dispersion's lines are in the reciprocal axes of the conventional cell, and run from Γ up to the wave that doubles the primitive cell. A point with * is interpolated, which is least sure for the lowest branches, and can make a real mode imaginary. At ζ = 0 the longitudinal modes have their shift for that direction.", "Wavevectors q are in the reciprocal axes of the conventional cell.", "The values leave out spin–orbit coupling.", "The remaining notes are on the crystal's structure and ground state.", "The gap in r²SCAN is typically 20 to 30% too narrow, by our tests."], "structure": {"cell": {"a": 5.7, "b": 5.689, "c": 9.848, "beta": 125.3}, "sites": [["Sr", "4e", 0.254, 0.0167, 0.7503], ["Sc", "2a", 0, 0, 0], ["Sb", "2d", 0.5, 0, 0.5], ["O", "4e", 0.2001, 0.0074, 0.2568], ["O", "4e", 0.2641, 0.7212, 0.0296], ["O", "4e", 0.3098, 0.2333, 0.0297]], "relaxed_in": "r²SCAN", "starting_structure": "a calculated one from the Materials Project"}, "values": {"has_imaginary_modes": false, "highest_frequency_cm-1": 779, "optical_frequencies_at_gamma_cm-1": [71, 90, 96, 98, 104, 111, 116, 117, 135, 136, 139, 140, 147, 148, 159, 160, 167, 183, 204, 241, 242, 242, 258, 259, 275, 277, 282, 285, 294, 295, 301, 302, 322, 330, 356, 358, 360, 364, 399, 405, 409, 417, 418, 443, 490, 563, 564, 566, 617, 619, 624, 628, 629, 636, 725, 760, 778], "frequencies_at_zone_boundary_cm-1": {"q = (0, 0, 1/2)": [64, 64, 76, 76, 103, 103, 113, 113, 117, 117, 122, 122, 130, 130, 156, 156, 159, 159, 163, 163, 188, 188, 235, 235, 259, 259, 269, 269, 284, 284, 290, 290, 306, 306, 313, 313, 349, 349, 359, 359, 400, 400, 416, 416, 427, 427, 468, 468, 565, 565, 583, 583, 622, 622, 632, 632, 742, 742, 774, 774], "q = (1/2, 0, 1/2)": [83, 83, 94, 94, 103, 103, 107, 107, 118, 118, 129, 129, 148, 148, 153, 153, 169, 169, 178, 178, 199, 199, 220, 220, 247, 247, 276, 276, 291, 291, 297, 297, 310, 310, 341, 341, 346, 346, 359, 359, 373, 373, 389, 389, 457, 457, 474, 474, 558, 558, 581, 581, 623, 623, 625, 625, 757, 757, 771, 771], "q = (1/2, 0, 0)": [84, 85, 94, 94, 95, 99, 107, 109, 112, 118, 119, 126, 147, 149, 161, 162, 166, 182, 182, 183, 208, 214, 217, 225, 227, 230, 290, 291, 297, 299, 306, 311, 314, 315, 316, 327, 348, 350, 359, 363, 363, 365, 382, 388, 458, 461, 463, 464, 556, 559, 561, 563, 623, 626, 627, 630, 763, 764, 775, 776], "q = (1/2, 1/2, 1/2)": [87, 87, 91, 91, 105, 105, 109, 109, 116, 116, 127, 127, 144, 144, 148, 148, 183, 183, 184, 184, 246, 246, 246, 246, 251, 251, 263, 263, 271, 271, 283, 283, 303, 303, 323, 323, 334, 334, 354, 354, 406, 406, 412, 412, 443, 443, 491, 491, 567, 567, 618, 618, 624, 624, 625, 625, 727, 727, 759, 759], "q = (0, 1/2, 0)": [91, 91, 94, 94, 103, 103, 116, 116, 119, 119, 130, 130, 150, 150, 171, 171, 176, 176, 183, 183, 187, 187, 230, 230, 268, 268, 276, 276, 284, 284, 300, 300, 311, 311, 323, 323, 339, 339, 367, 367, 383, 383, 395, 395, 446, 446, 459, 459, 566, 566, 579, 579, 623, 623, 630, 630, 755, 755, 769, 769], "q = (0, 1/2, 1/2)": [92, 92, 96, 96, 101, 101, 104, 104, 121, 121, 123, 123, 161, 161, 163, 163, 182, 182, 183, 183, 208, 208, 226, 226, 259, 259, 288, 288, 291, 291, 304, 304, 308, 308, 310, 310, 357, 357, 371, 371, 372, 372, 388, 388, 444, 444, 452, 452, 559, 559, 566, 566, 626, 626, 631, 631, 762, 762, 774, 774], "q = (1/2, 1/2, 0)": [96, 96, 100, 100, 104, 104, 106, 106, 119, 119, 121, 121, 163, 163, 165, 165, 183, 183, 188, 188, 202, 202, 242, 242, 260, 260, 267, 267, 275, 275, 288, 288, 317, 317, 339, 339, 351, 351, 362, 362, 374, 374, 383, 383, 470, 470, 472, 472, 564, 564, 608, 608, 622, 622, 623, 623, 749, 749, 755, 755]}, "dispersion_cm-1": {"(ζ, 0, 0)": {"ζ = 0": [0, 0, 0, 71, 90, 96, 98, 105, 111, 116, 117, 136, 138, 139, 140, 147, 150, 160, 167, 178, 183, 204, 241, 242, 242, 258, 259, 277, 279, 285, 287, 294, 295, 302, 320, 330, 350, 356, 358, 364, 399, 404, 409, 417, 418, 443, 465, 490, 563, 564, 566, 617, 619, 624, 629, 631, 725, 756, 760, 778], "ζ = 1/4*": [61, 63, 87, 96, 103, 104, 110, 111, 117, 119, 121, 127, 139, 148, 150, 151, 153, 159, 169, 183, 187, 191, 222, 238, 245, 246, 268, 283, 288, 294, 300, 301, 309, 317, 324, 335, 340, 345, 354, 356, 386, 387, 395, 405, 434, 457, 468, 476, 560, 562, 565, 589, 621, 625, 627, 627, 750, 758, 765, 779], "ζ = 1/2": [84, 85, 94, 94, 95, 99, 107, 109, 112, 118, 119, 126, 147, 149, 161, 162, 166, 182, 182, 183, 208, 214, 217, 225, 227, 230, 290, 291, 297, 299, 306, 311, 314, 315, 316, 327, 348, 350, 359, 363, 363, 365, 382, 388, 458, 461, 463, 464, 556, 559, 561, 563, 623, 626, 627, 630, 763, 764, 775, 776]}, "(0, ζ, 0)": {"ζ = 0": [0, 0, 0, 71, 90, 96, 98, 104, 111, 116, 121, 135, 136, 140, 147, 148, 159, 160, 167, 170, 183, 204, 241, 242, 242, 259, 263, 275, 277, 282, 287, 294, 301, 301, 322, 330, 354, 358, 360, 364, 399, 405, 409, 417, 418, 443, 443, 490, 563, 564, 566, 617, 619, 628, 629, 636, 725, 752, 760, 778], "ζ = 1/4*": [54, 58, 82, 96, 99, 99, 113, 115, 118, 122, 124, 128, 141, 144, 156, 157, 159, 168, 169, 176, 184, 211, 219, 242, 255, 264, 265, 276, 281, 287, 288, 300, 309, 313, 321, 329, 339, 354, 358, 371, 378, 401, 406, 411, 416, 447, 454, 478, 564, 566, 568, 602, 619, 627, 629, 634, 742, 753, 760, 778], "ζ = 1/2": [91, 91, 94, 94, 103, 103, 116, 116, 119, 119, 130, 130, 150, 150, 171, 171, 176, 176, 183, 183, 187, 187, 230, 230, 268, 268, 276, 276, 284, 284, 300, 300, 311, 311, 323, 323, 339, 339, 367, 367, 383, 383, 395, 395, 446, 446, 459, 459, 566, 566, 579, 579, 623, 623, 630, 630, 755, 755, 769, 769]}, "(0, 0, ζ)": {"ζ = 0": [0, 0, 0, 71, 90, 96, 98, 105, 111, 116, 117, 136, 139, 140, 140, 147, 159, 160, 167, 173, 183, 204, 241, 242, 242, 258, 259, 275, 277, 285, 288, 295, 301, 302, 321, 330, 351, 356, 358, 363, 399, 405, 409, 417, 418, 443, 455, 490, 563, 564, 566, 617, 619, 624, 629, 636, 725, 753, 760, 778], "ζ = 1/4*": [40, 41, 66, 76, 95, 98, 105, 107, 110, 114, 118, 131, 134, 136, 142, 152, 158, 160, 161, 175, 197, 205, 216, 243, 252, 259, 263, 270, 274, 288, 289, 299, 300, 305, 313, 338, 340, 354, 359, 359, 399, 403, 415, 417, 417, 438, 458, 483, 564, 566, 568, 605, 620, 623, 630, 635, 731, 750, 766, 778], "ζ = 1/2": [64, 64, 76, 76, 103, 103, 113, 113, 117, 117, 122, 122, 130, 130, 156, 156, 159, 159, 163, 163, 188, 188, 235, 235, 259, 259, 269, 269, 284, 284, 290, 290, 306, 306, 313, 313, 349, 349, 359, 359, 400, 400, 416, 416, 427, 427, 468, 468, 565, 565, 583, 583, 622, 622, 632, 632, 742, 742, 774, 774]}}, "density_of_states": {"bin_width_cm-1": 40, "percent_of_modes": [0, 2, 14, 9, 10, 4, 7, 10, 8, 6, 2, 5, 0, 0, 6, 7, 0, 0, 4, 3]}, "mean_frequency_cm-1": 326, "mean_frequency_by_element_cm-1": {"Sr": 129, "Sc": 301, "Sb": 254, "O": 408}, "debye_temperature_of_the_mean_frequency_K": 626, "widest_gap_cm-1": 89, "branch_groups": [{"branches": 48, "range_cm-1": [0, 491], "kinetic_energy_percent": {"O": 51, "Sr": 25, "Sc": 12, "Sb": 12}}, {"branches": 8, "range_cm-1": [556, 636], "kinetic_energy_percent": {"O": 96}}, {"branches": 4, "range_cm-1": [725, 779], "kinetic_energy_percent": {"O": 95}}], "zero_point_energy_meV_per_atom": 60.6, "vibrational_free_energy_meV_per_atom": {"50 K": 60, "100 K": 59, "200 K": 48, "298 K": 30, "600 K": -63, "1000 K": -243}, "vibrational_entropy_J_per_K_mol_atoms": {"50 K": 1.4, "100 K": 5.5, "200 K": 14.3, "298 K": 21.5, "600 K": 36.8, "1000 K": 49.1}, "isochoric_heat_capacity_J_per_K_mol_atoms": {"50 K": 3.4, "100 K": 9.1, "200 K": 16.3, "298 K": 19.8, "600 K": 23.4, "1000 K": 24.3}, "isochoric_specific_heat_at_298_K_J_per_g_K": 0.452, "mean_on_site_force_constant_N_per_m": {"Sr": 105, "Sc": 267, "Sb": 616, "O": 192}, "rms_displacement_along_one_axis_at_298_K_Å": {"Sr": 0.083, "Sc": 0.06, "Sb": 0.05, "O": 0.088}, "rms_displacement_along_one_axis_at_0_K_Å": {"Sr": 0.041, "Sc": 0.038, "Sb": 0.027, "O": 0.059}, "rms_displacement_by_axis_at_298_K_Å": {"Sr": {"a": 0.081, "b": 0.087, "c": 0.082}, "Sc": {"a": 0.06, "b": 0.059, "c": 0.06}, "Sb": {"a": 0.05, "b": 0.05, "c": 0.049}, "O": {"a": 0.085, "b": 0.091, "c": 0.087}}}, "ground_state": {"method": "r²SCAN", "program": "dft", "energy_above_hull_meV_per_atom": 0, "magnetic_order": "none"}, "notes_on_the_results": {"notes": ["The optical frequencies at Γ are without the shift of the longitudinal modes, which takes none above the highest.", "The zone's boundary is listed only where a wave doubles the cell. The softest mode there has 58% of its kinetic energy on Sr, 27% on O and 11% on Sb, and moves the atoms mostly along b. O moves furthest."]}, "run_times": {"this_property": ["r²SCAN single point, 37 runs (20 atoms, 32 k-points): 17 to 34 s each on 4 vCPUs (AMD EPYC), summing to 16 min.", "r²SCAN single point, 108 runs (40 atoms, 16 k-points): 9 to 29 s each on 16 vCPUs (AMD EPYC), summing to 29 min.", "r²SCAN DFPT permittivity and Born charges with their ground state (20 atoms, 36 k-points, further k-points of its own for the field's response): 17 s on 16 vCPUs (AMD EPYC).", "phonopy, phonon spectrum and thermal properties from given force constants (20 atoms): 14 s on 4 vCPUs (Intel Xeon).", "phonopy, phonon density of states from given force constants (20 atoms): 7 s on 4 vCPUs (Intel Xeon).", "phonopy, phonon dispersion from given force constants (20 atoms): 2 s on 4 vCPUs (Intel Xeon).", "Together these used 8.8 vCPU-hours."]}}